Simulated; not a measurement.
{"formula": "Li4NiCuGa2", "space_group": "P-4m2", "property": "plasma frequency and Fermi velocity", "method": {"name": "r²SCAN", "program": "The DFT code and BoltzTraP2 26.3.1", "known_error": "In our tests on 28 metals, its plasma frequencies missed the measured ones by 13% in the median and were mostly too high, most of all in the magnets Fe and FeSn, at 1.7 and 2.6 times the measured."}, "notes": ["BoltzTraP2 interpolated the bands from 1224 irreducible k-points. The sums over the Fermi surface are at 300 K, without spin–orbit coupling. The plasma frequency is Drude's, unscreened. All electrons are taken to have one mean free path λ, which isn't calculated. Correlations that make electrons heavier are left out."], "values": {"plasma_frequency_eV": 6.46, "rms_fermi_velocity_1e5_m_per_s": 7.47, "resistivity_times_mean_free_path_1e-16_ohm_m2": 9.12, "lowest_plasma_frequency_eV": 6.06, "highest_plasma_frequency_eV": 6.65, "resistivity_times_mean_free_path_along_best_axis_1e-16_ohm_m2": 8.63, "resistivity_times_mean_free_path_along_worst_axis_1e-16_ohm_m2": 10.3}, "structure": {"cell": {"a": 4.161, "c": 5.917}, "sites": [["Li", "1a", 0, 0, 0], ["Li", "1c", 0.5, 0.5, 0.5], ["Li", "2g", 0, 0.5, 0.2482], ["Ni", "1b", 0.5, 0.5, 0], ["Cu", "1d", 0, 0, 0.5], ["Ga", "2g", 0, 0.5, 0.7634]], "relaxed_in": "r²SCAN", "starting_structure": "a calculated one from the Open Quantum Materials Database"}, "ground_state": {"method": "r²SCAN", "program": "dft", "energy_above_hull_meV_per_atom": 10, "magnetic_order": "none"}, "notes_on_the_results": {"notes": ["The plasma frequency is 6.65 eV in the ab plane and 6.06 along c, with a root mean square of 6.46. On their own k-mesh, these sums have 0.37 states per eV and atom at the Fermi level.", "The resistivity times λ is 8.63 × 10⁻¹⁶ Ω m² in the ab plane and 10.3 along c, with a harmonic mean of 9.12."]}, "run_times": {"this_property": ["r²SCAN single point with band energies, 2 runs (8 atoms, 490 k-points): 19 s (bands at 189 k-points) and 26 s (bands at 84 k-points) on 4 vCPUs (Intel Xeon).", "r²SCAN single point with band energies, 5 runs (8 atoms, 490 k-points): from 4 s (bands at 468 k-points) to 39 s (bands at 320 k-points) on 16 vCPUs, summing to 81 s.", "BoltzTraP2, band interpolation and Boltzmann transport, 4 runs (8 atoms, 6 bands): from 10 s (84 irreducible k-points) to 19 s (1,224 irreducible k-points) on 4 vCPUs (Intel Xeon), summing to 53 s.", "Together these used 28 vCPU-minutes."]}}